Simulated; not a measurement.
{"formula": "Zr2Al3", "space_group": "Fdd2", "property": "electric field gradients and quadrupole couplings", "method": {"name": "r²SCAN", "program": "dft", "known_error": "In our tests on 74 crystals, 83 quadrupole couplings of various elements lay typically 10% from the measured ones, and within 25% four times in five, though small ones can be far off."}, "notes": ["The gradients are for atoms at rest. Vzz is the tensor's principal value of largest size. A coupling is the size of eQVzz/h, for the isotope's tabulated quadrupole moment Q (Stone, IAEA, INDC(NDS)-0833, 2021). A site's number counts its element's sites in the structure's order."], "caution": "Some of these results are doubtful; see the notes after them.", "values": {"sites": {"Zr": {"Vzz_1e21_V_per_m2": -2.64, "asymmetry": 0.49, "isotope": "91Zr", "quadrupole_coupling_size_MHz": 11.2, "highest_NQR_line_MHz": 3.22}, "Al1": {"Vzz_1e21_V_per_m2": 1.89, "asymmetry": 0.85, "Vzz_axis": "along c", "isotope": "27Al", "quadrupole_coupling_size_MHz": 6.69, "highest_NQR_line_MHz": 1.82}, "Al2": {"Vzz_1e21_V_per_m2": 2.21, "asymmetry": 0.71, "Vzz_axis": "at 36° to its shortest bond (to Al)", "isotope": "27Al", "quadrupole_coupling_size_MHz": 7.84, "highest_NQR_line_MHz": 2.18}}}, "structure": {"cell": {"a": 9.589, "b": 13.944, "c": 5.569}, "sites": [["Zr", "16b", 0.0688, 0.1973, 0], ["Al", "8a", 0, 0, 0.1405], ["Al", "16b", 0.069, 0.1156, 0.5077]], "relaxed_in": "r²SCAN", "starting_structure": "a calculated one from the Materials Project"}, "ground_state": {"method": "r²SCAN", "program": "dft", "energy_above_hull_meV_per_atom": 8, "magnetic_order": "none"}, "notes_on_the_results": {"notes": ["By Löwdin's projections, Al1's p orbital along the axis of Vzz holds 0.73 electrons, and the two across it 0.80 each on average; Al2's p orbital along the axis of Vzz holds 0.67 electrons, and the two across it 0.85 each on average. These counts move charge from anions to cations, so they compare only between sites with like neighbours, and to about 0.03 electron. So small an imbalance says little about the gradient.", "At Zr, a coarser mesh of k-points may change the gradient by up to a quarter, or by 0.04 × 10²¹ V/m² where it is small.", "Where the asymmetry is near 1, Vzz's sign and axis say little."]}, "run_times": {"this_property": ["r²SCAN single point with electric field gradients, 2 runs (10 atoms): 8 s (980 k-points) and 30 s (2,304 k-points) on 16 vCPUs.", "r²SCAN single point (10 atoms, 504 k-points): 21 s on 4 vCPUs (AMD EPYC).", "Together these used 12 vCPU-minutes."]}}